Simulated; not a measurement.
{"formula": "MnS2", "space_group": "Pnnm", "property": "vacancy", "of": {"defect": "S vacancy", "charge": 0}, "method": {"name": "r²SCAN supercell, relaxed in a fixed cell", "program": "dft", "known_error": "In 25 pure metals the vacancy's energy was 0.3 eV from the measured one on average and up to 1.1 eV off; no alloy or metallic compound was checked, and of magnetic compounds only two oxides, whose O vacancies were 0.3 and 0.9 eV too high."}, "notes": ["It is in a ferromagnetic supercell of 48 atoms that repeats every 10.1 Å.", "The remaining notes are on the crystal's structure and ground state.", "Without a U, r²SCAN can turn an insulating sulfide or selenide with moments into a metal, as r²SCAN did GaV₄S₈ in our tests, though most such metals had no gap in HSE06 either.", "r²SCAN can give a metal moments that are too large, or that the real one lacks, and can choose the wrong order.", "r²SCAN's large moments on Mn made several metals' volumes over 5% too large in our tests."], "caution": "Some of these results are doubtful; see the notes after them.", "values": {"formation_energy_with_its_atom_put_in_its_element_eV": 0.71, "the_same_with_no_atom_moved_eV": 1.11, "element_as": "orthorhombic S₈ (space group Fddd)", "change_of_net_moment_muB": 1.9}, "structure": {"cell": {"a": 5.058, "b": 5.938, "c": 3.481}, "sites": [["Mn", "2a", 0, 0, 0], ["S", "4g", 0.2229, 0.3685, 0]], "relaxed_in": "r²SCAN", "starting_structure": "a calculated one from the Materials Project"}, "ground_state": {"method": "r²SCAN", "program": "dft", "energy_above_hull_meV_per_atom": 160, "magnetic_order": "ferromagnetic"}, "notes_on_the_results": {"notes": ["Relaxing moves the nearest atoms: 3 Mn by 0.21 Å outwards on average; 1 S by 0.10 Å inwards.", "A learned potential (PET-OMat) gave DFT its first guess, and found no other low minimum by pushing the atoms around this vacancy.", "The crystal lies above a mixture that has elemental S, so S's chemical potential in it may be above the element's, which would raise the energy by as much.", "The remaining notes are on the crystal's structure and ground state.", "The crystal lies 160 meV per atom above another structure of this formula, one built by analogy with a form of VS₂, in space group P-3m1."]}, "run_times": {"this_property": ["The learned potential PET-OMat, relaxations of a supercell with a vacancy (47 atoms, 1 defect position): 19 s on 16 vCPUs (AMD EPYC).", "r²SCAN relaxation in a fixed cell, 2 runs (3×3×3 k-mesh, spin-polarised, 4 steps): 44 s (47 atoms) and 52 s (48 atoms) on 16 vCPUs.", "r²SCAN single point, 3 runs (spin-polarised): from 15 s (6 atoms, 1,536 k-points) to 5.2 min (47 atoms, 192 k-points) on 16 vCPUs (Intel Xeon), summing to 6.7 min.", "r²SCAN single point (6 atoms, 216 k-points, spin-polarised): 7 s on 4 vCPUs (Intel Xeon).", "Together these used 2.3 vCPU-hours.", "Its runs, timed or not, include those on the perfect crystal, but not any shared ones behind its element's energy."]}}